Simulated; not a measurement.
{"formula": "Ba2Rh2In3", "space_group": "C2/m", "property": "surface energy and work function", "of": {"face": "(0 1 0)", "termination": "Ba2Rh2In3, with Ba2Rh2In3 at 2.19 Å beneath it as cut"}, "method": {"name": "r²SCAN on a slab", "program": "dft", "known_error": "In our r²SCAN tests, work functions were 0.2 eV too low on average and up to 0.7 (37 faces of 16 crystals), and five elements' mean surface energies within 21% of measurement; compounds' are untested."}, "notes": ["The surface stress is rough: in our test on one face of a metal, it went from 0.8 to 1.9 N/m with the mesh and the thickness.", "The cut breaks 14.2 Ba–In (3.53 to 3.76 Å), 9.5 Rh–In (2.72 to 2.81 Å), 4.7 Ba–Rh (3.49 Å) and 2.4 In–In (3.01 Å) bonds per nm², for the two new faces together.", "The slab is bare and stoichiometric. A learned potential (PET-OMat) chose its cut and starting positions, from which r²SCAN relaxed it. A reconstruction may have been missed, and no other thickness was tried."], "structure": {"cell": {"a": 11.587, "b": 4.377, "c": 8.278, "beta": 118.2}, "sites": [["Ba", "4i", 0.3603, 0, 0.2335], ["Rh", "4i", 0.3826, 0, 0.7914], ["In", "2a", 0, 0, 0], ["In", "4i", 0.1492, 0, 0.4385]], "relaxed_in": "r²SCAN", "starting_structure": "a calculated one from the Alexandria database", "slab": {"atoms": 35, "thickness_A": 10.9, "surface_cell": {"a": 8.28, "b": 10.59, "gamma": 74.7}}}, "values": {"surface_energy_J_per_m2": 0.83, "work_function_eV": 2.73, "tensile_surface_stress_averaged_over_directions_N_per_m": 0.8, "outer_atoms_move_out_from_slab_middle_A": {"In": {"least": -0.11, "greatest": 0.02}, "Ba": 0.43, "Rh": -0.4}}, "ground_state": {"method": "r²SCAN", "program": "dft", "energy_above_hull_meV_per_atom": 12, "magnetic_order": "none"}, "run_times": {"this_property": ["The learned potential PET-OMat, first guess at the structure, which DFT may not use (7 atoms): 9 s on 4 vCPUs (AMD EPYC).", "The learned potential PET-OMat, screening and relaxations of candidate slabs, 3 runs (at most 112 atoms): from 30 s (1 face) to 3.1 min (14 faces) on 16 vCPUs (AMD EPYC), summing to 4.2 min.", "r²SCAN relaxation in a fixed cell, 4 runs (cell with vacuum): from 21 s (14 atoms, 81 k-points, 5 steps) to 2.4 min (28 atoms, 30 k-points, 5 steps) on 16 vCPUs, summing to 5.5 min.", "r²SCAN single point, 8 runs: from 25 s (7 atoms, 1,260 k-points) to 88 s (28 atoms, 63 k-points, cell with vacuum) on 16 vCPUs, summing to 7.1 min.", "Together these used 4.5 vCPU-hours.", "These runs were for 4 cuts of its faces together."]}}